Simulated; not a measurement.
{"formula": "TaRhSn", "space_group": "F-43m", "property": "surface energy and band edges", "of": {"face": "(1 1 0)", "termination": "TaRhSn, with TaRhSn at 2.18 Å beneath it as cut"}, "method": {"name": "r²SCAN on a slab, with HSE06 for the band edges that are marked so", "program": "dft", "known_error": "In our tests on ten faces, ionisation energies were on average 0.4 eV off in HSE06 and 0.8 in r²SCAN, and up to 1.1 and 1.7 too low (MgO), and seven faces' affinities 0.3 and 0.4 eV off on average, and up to 0.9 and 1.2; the surface energy is untested."}, "notes": ["The band edges given are the crystal's own.", "The surface stress is rough: in our test on one face of a metal, it went from 0.8 to 1.9 N/m with the mesh and the thickness.", "The cut breaks 14.9 Ta–Sn (3.08 Å), 7.5 Rh–Sn (2.67 Å) and 7.5 Ta–Rh (2.67 Å) bonds per nm², for the two new faces together.", "The slab is bare and stoichiometric. A learned potential (PET-OMat) chose its cut and starting positions, from which r²SCAN relaxed it, with its middle held. A reconstruction may have been missed.", "The remaining notes are on the crystal's structure and ground state.", "In an intermetallic compound, boride, carbide or silicide of a transition metal, the gap in r²SCAN can be too wide as well as too narrow.", "With spin–orbit coupling a gap in r²SCAN is usually too narrow, so it needn't be nearer the real one than the gap without."], "caution": "Some of these results are doubtful; see the notes after them.", "values": {"surface_energy_J_per_m2": 2.19, "ionisation_energy_eV": 4.98, "electron_affinity_eV": 3.76, "ionisation_energy_hse06_eV": 5.06, "electron_affinity_hse06_eV": 3.44, "work_function_eV": 4.39, "gap_at_face_eV": 0.0, "tensile_surface_stress_averaged_over_directions_N_per_m": 2.4, "outer_atoms_move_out_from_slab_middle_A": {"Ta": -0.17, "Rh": -0.12, "Sn": 0.26}}, "structure": {"cell": {"a": 6.155}, "sites": [["Ta", "4a", 0, 0, 0], ["Rh", "4c", 0.25, 0.25, 0.25], ["Sn", "4b", 0.5, 0.5, 0.5]], "relaxed_in": "r²SCAN", "starting_structure": "a calculated one from the Materials Project", "slab": {"atoms": 30, "thickness_A": 21.8, "surface_cell": {"a": 4.35, "b": 6.16, "gamma": 90.0}}}, "ground_state": {"method": "r²SCAN", "program": "dft", "energy_above_hull_meV_per_atom": 0, "magnetic_order": "none"}, "notes_on_the_results": {"notes": ["The face has states of its own at the Fermi level. Moments or a larger reconstruction could open a gap and lower the energy.", "The band edges in HSE06 rest on its gap for the crystal, of 1.62 eV. In our tests on eight semiconductors of Ru or Ir, HSE06's gaps were 0.3 eV wider than measured on average, and r²SCAN's were the nearer in six.", "HSE06 was run on a mesh that is coarse for a slab with no gap, so its band edges are less sure.", "The values leave out spin–orbit coupling, which takes the crystal's gap from 1.22 to 1.12 eV, and can move both band edges."]}, "run_times": {"this_property": ["The learned potential PET-OMat, first guess at the structure, which DFT may not use (3 atoms): 7 s on 4 vCPUs (Intel Xeon).", "The learned potential PET-OMat, screening and relaxations of candidate slabs, 5 runs (at most 128 atoms): from 29 s (1 face) to 64 s (7 faces) on 16 vCPUs (Intel Xeon), summing to 3.4 min.", "r²SCAN relaxation in a fixed cell, 4 runs (cell with vacuum): from 31 s (21 atoms, 12 k-points, 5 steps) to 88 s (30 atoms, 36 k-points, 6 steps) on 4 vCPUs, summing to 3.9 min.", "r²SCAN relaxation in a fixed cell (21 atoms, 54 k-points, cell with vacuum, 5 steps): 4 s on one H100 GPU.", "r²SCAN relaxation in a fixed cell (30 atoms, 36 k-points, cell with vacuum, 5 steps): 75 s on 16 vCPUs (AMD EPYC).", "r²SCAN single point, 3 runs: from 29 s (3 atoms, 3,588 k-points) to 43 s (30 atoms, 81 k-points, cell with vacuum) on 16 vCPUs (AMD EPYC), summing to 1.7 min.", "r²SCAN single point, 3 runs: from 46 s (3 atoms, 3,510 k-points) to 75 s (3 atoms, 3,211 k-points) on 4 vCPUs, summing to 3.1 min.", "r²SCAN single point (30 atoms, 78 k-points, cell with vacuum): 5 s on one H100 GPU.", "r²SCAN relaxation in a fixed cell, 6 runs (cell with vacuum): from 36 s (42 atoms, 36 k-points, 5 steps) to 9.4 min (84 atoms, 20 k-points, 7 steps) on 16 vCPUs, summing to 23 min.", "r²SCAN single point, 15 runs: from 9 s (18 atoms, 169 k-points, cell with vacuum) to 12 min (84 atoms, 42 k-points, cell with vacuum) on 16 vCPUs, summing to 41 min.", "r²SCAN single point, 7 runs: from 5 s (6 atoms, 128 k-points) to 74 s (30 atoms, 16 k-points, cell with vacuum) on 4 vCPUs (Intel Xeon), summing to 3.1 min.", "r²SCAN single point with band energies, 2 runs (bands at 26 k-points, cell with vacuum): 2.8 min (30 atoms, 117 k-points) and 3.8 min (42 atoms, 78 k-points) on 16 vCPUs (Intel Xeon).", "r²SCAN single point with band energies, 2 runs (3 atoms, bands at 1 k-point): 4 s (6×6×6 k-mesh) and 4 s (5×5×5 k-mesh) on 4 vCPUs (Intel Xeon).", "HSE06 single point with band energies (3 atoms, 6×6×6 k-mesh, bands at 1 k-point): 16 s on 16 vCPUs (AMD EPYC).", "HSE06 single point, 4 runs (cell with vacuum): from 85 s (21 atoms, 20 k-points) to 18 min (60 atoms, 9 k-points) on 16 vCPUs (Intel Xeon), summing to 28 min.", "Together these used 29 vCPU-hours and 9 s of an H100.", "These runs were for 6 cuts of its faces together."]}}